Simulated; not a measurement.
{"formula": "C8H4Br6", "space_group": "P2_1/c", "property": "relaxed structure and formation energy", "method": {"name": "r²SCAN+rVV10", "program": "dft", "known_error": "On molecular and organic crystals with hydrogen in our tests, none with a Hubbard U, it put 14 formation energies 0.1 eV per atom below their measured enthalpies, and made volumes 5% too small, on average. Its competing phases and elements may have used any of our builds. Put on one zero, their energies agreed within 0.13 meV per atom in nine of ten, but about one magnetic run in fifty ended in another state."}, "notes": ["The hull is built from a list of measured and predicted phases of these elements, in the same method. Most of those were relaxed by a learned potential and then loosely by DFT, which in a few left the potential's cell as it was.", "The formation energy leaves out zero-point energy, which matters with so much hydrogen.", "The cohesive energy is relative to free atoms, and not to free molecules.", "An organic compound can lie far above the hull and still keep, since its bonds change only over high barriers.", "The groups are judged by their atoms' distances, and leave out bonds to metals.", "A label such as C1 counts that element's sites, in the structure's order.", "The formation energy is relative to graphite, H₂ molecules and solid Br₂.", "Our list of phases has no other structure of this formula, so none was compared.", "In a crystal of molecules, the gap in r²SCAN+rVV10 was typically 35 to 45% narrower than by G₀W₀ in our tests."], "structure": {"cell": {"a": 6.263, "b": 9.756, "c": 11.205, "beta": 119.5}, "sites": [["C", "4e", 0.0505, 0.0981, 0.1023], ["C", "4e", 0.1146, 0.2049, 0.2113], ["C", "4e", 0.1863, 0.5472, 0.4775], ["C", "4e", 0.2353, 0.0499, 0.078], ["H", "4e", 0.3341, 0.5839, 0.4624], ["H", "4e", 0.4207, 0.088, 0.1389], ["Br", "4e", 0.1479, 0.7515, 0.7491], ["Br", "4e", 0.204, 0.1231, 0.6548], ["Br", "4e", 0.4005, 0.1449, 0.3847]], "relaxed_in": "r²SCAN+rVV10", "before_relaxation": {"source": "a measured one from the Crystallography Open Database", "space_group": "P2_1/c", "cell": {"a": 6.315, "b": 9.818, "c": 11.269, "beta": 119.48}, "sites": [["C", "4e", 0.0498, 0.0976, 0.1014], ["C", "4e", 0.1146, 0.2043, 0.2105], ["C", "4e", 0.1828, 0.5475, 0.4768], ["C", "4e", 0.2337, 0.0496, 0.0774], ["H", "4e", 0.3097, 0.5797, 0.4619], ["H", "4e", 0.3947, 0.0835, 0.1301], ["Br", "4e", 0.1441, 0.7526, 0.7497], ["Br", "4e", 0.2006, 0.1254, 0.6538], ["Br", "4e", 0.3969, 0.1467, 0.3818]]}}, "values": {"formation_energy_eV_per_atom": 0.096, "energy_above_hull_meV_per_atom": 214, "cohesive_energy_eV_per_atom": 4.34, "band_gap_eV": 3.18, "gap_is_direct": true, "least_direct_gap_eV": 3.18, "density_g_per_cm3": 3.23, "volume_Å3_per_atom": 16.55, "magnetic_order": "none", "covalent_groups_of_non_metals_per_formula_unit": {"C8H4Br6": 1}, "dimensions_of_bonding": 0, "is_polar": false, "nearest_neighbours_Å": {"C–H": 1.08, "C–C": 1.38, "C–Br": 1.95}, "neighbours": {"C1": "3 C (2 at 1.39 and 1 at 1.50 Å)", "C2": "1 C at 1.50 Å and 3 Br (1 at 1.95 and 2 at 1.97 Å)", "C3 and C4": "1 H at 1.08 Å and 2 C at 1.38 to 1.39 Å (C–C–C 120 to 121°)", "H1 and H2": "1 C at 1.08 Å", "Br1, Br2 and Br3": "1 C at 1.95 to 1.97 Å"}, "lowest_mixture_of_other_formulas": [{"formula": "HBr", "space_group": "Cmc2_1", "share_of_atoms": 0.444, "formation_energy_eV_per_atom": -0.264, "structure_is_from": "the Materials Project"}, {"formula": "C", "share_of_atoms": 0.444}, {"formula": "Br2", "share_of_atoms": 0.111}], "energy_above_that_mixture_meV_per_atom": 214}, "measured": ["Measured at 100 K: a = 6.315 Å, b = 9.818 Å, c = 11.269 Å and β = 119.48° (Jones et al., Acta Crystallographica C, 2011; COD 2018247). The relaxed volume is 2.0% smaller. In the measured cell, the relaxed fractional coordinates put every atom but H within 0.04 Å of its measured place, and every H within 0.16 Å. A measured place of H is often rough, above all where it was found with X-rays, which hardly see H and put it too near the atom that it is bonded to.", "Measured: volume 16.89 Å³/atom (100 K, diffraction)."], "notes_on_the_results": {"notes": ["DFT reaches this structure both by itself and after a learned potential has taken the relaxation's first steps. No distortion of lower symmetry was looked for, except any that an order of spins or orbitals brings, so the crystal may be unstable against one.", "The strongest bonds, judged by their lengths, form separate C₈H₄Br₆ groups, and the shortest contact between those is H–H at 2.32 Å. Between atoms other than H it is Br–Br at 3.61 Å.", "No moments survive from a start with parallel spins.", "The band gap is direct, at the zone-boundary point k = (0.5, 0, 0). The valence bands are as high at a point near k = (0.4, 0, −0.18), to within 0.01 eV. Here k is in the reciprocal axes of the conventional cell."]}, "run_times": {"relaxation_and_ground_state": ["The learned potential PET-MAD, first guess at the structure, which DFT may not use (36 atoms): 23 s on 4 vCPUs (Intel Xeon).", "r²SCAN+rVV10 single point, 2 runs (36 atoms, 16 k-points, spin-polarised): 11 to 13 s each on 16 vCPUs (Intel Xeon).", "r²SCAN+rVV10 relaxation, 4 runs (36 atoms): from 10 s (12 k-points, 6 steps) to 20 s (16 k-points, 10 steps) on 16 vCPUs (Intel Xeon), summing to 54 s.", "r²SCAN+rVV10 single point with band energies, 3 runs (36 atoms, 16 k-points): from 13 s (bands at 19 k-points) to 28 s (bands at 25 k-points) on 16 vCPUs (Intel Xeon), summing to 55 s.", "Together these used 37 vCPU-minutes."]}}